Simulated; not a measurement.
{"formula": "Hf2ZrAg", "space_group": "P4/mmm", "property": "optical response and colour of a metal", "method": {"name": "r²SCAN", "program": "dft", "known_error": "In our tests on 21 metals, its reflectance near 633 nm missed the measured one by 4 percentage points in the median, but by 19 to 28 in copper, TiN and AuAl₂, and in an earlier test by 38 in VN."}, "notes": ["The spectrum is that of independent particles, without local fields or spin–orbit coupling. The free electrons' damping isn't calculated, but taken as 0.1 eV. The transitions between bands are smeared by 0.1 eV, and their lifetimes, which would smooth peaks and dips, are left out.", "A reflectance is a flat surface's at normal incidence, and the colour is that of its mirror reflection in daylight. They and ε are means over polarisations. The film is free-standing and has that mean ε, and the sunlight is AM1.5G. The sphere is far smaller than the wavelength, and a value for a range is a mean over photon energy.", "r²SCAN puts the filled d bands of Ag too high, so any transitions from them begin too low, in a true metal by some tenths of an eV.", "The lowest plasmon is taken as the first energy at which ε₁ rises through zero with an ε₂ under 2, or under 5 if that zero is sharp. The strongest peak of energy loss can lie far higher. Over 8 eV ε₁ often grazes zero, so the plasmon can be many eV wide, and another zero could have counted. Its energy hasn't been tested against measurement."], "values": {"unscreened_plasma_energy_of_free_electrons_eV": 3.38, "least_unscreened_plasma_energy_over_polarisations_eV": 2.93, "polarisation_of_plasmon_and_onset": "across c", "lowest_plasmon_eV": 13.61, "interband_onset_eV": null, "reflectance_percent": {"450 nm": 55, "550 nm": 61, "633 nm": 63, "650 nm": 62}, "permittivity_at_633_nm": {"ε1": -5.6, "ε2": 27}, "interband_ε2": {"0.5 eV": 76, "0.75 eV": 47, "1 eV": 40, "1.25 eV": 32, "1.5 eV": 32, "2 eV": 26, "3 eV": 13, "5 eV": 6.2}, "plasmonic_quality_−ε1/ε2_at_633_nm": 0.21, "colour_CIELAB": {"L*": 82, "a*": 0, "b*": 5, "C*": 5}, "sunlight_absorbed_by_an_opaque_piece_percent": 38, "daylight_through_a_10_nm_film_percent": 20, "width_of_hyperbolic_range_eV": 0.0, "absorption_of_a_small_sphere_in_water_um2_per_um3": {"400 to 700 nm": 15, "700 to 1350 nm": 4.3}, "mean_interband_ε2_from_800_to_2500_nm": 42}, "structure": {"cell": {"a": 3.189, "c": 8.292}, "sites": [["Hf", "2g", 0, 0, 0.2623], ["Zr", "1c", 0.5, 0.5, 0], ["Ag", "1d", 0.5, 0.5, 0.5]], "relaxed_in": "r²SCAN", "starting_structure": "a calculated one from the Alexandria database"}, "ground_state": {"method": "r²SCAN", "program": "dft", "energy_above_hull_meV_per_atom": 70, "magnetic_order": "none"}, "notes_on_the_results": {"notes": ["The free electrons' plasma energy is 3.38 eV (3.6 across c and 2.9 along c). The plasmon is given for light polarised across c, where the crystal conducts best. That polarisation's ε₁ first rises through zero at 1.31 eV, but with an ε₂ of 28 that is too damped to count as a plasmon. The lowest zero that is sharp, or has little loss, is the plasmon at 13.61 eV.", "For light polarised across c, the ε₂ of the transitions between bands is already over 1 at 0.3 eV, the lowest energy that is looked at, so no onset is given. A clear window, in which it stays under 1 just above the plasmon, is looked for only where the plasmon lies under 5 eV.", "At 633 nm, depending on the polarisation, it reflects 61% across c and 67% along c, a contrast of 7 points by the unrounded values.", "The absorption of a small sphere of it in water has no strong, clear peak between 0.5 and 5 eV, but rises to 79 μm² per μm³ by 5 eV. The sphere's plasmon needs ε₁ near −3.5 and a small ε₂.", "From 0.85 eV to 1.30 eV, ε₁ is negative for one polarisation and positive for another, and that is the widest of several such stretches. But to count as hyperbolic it has to be larger in size than ε₂ in both, and no such range is 0.05 eV wide. Within that stretch it comes nearest at 1.00 eV, where ε is −7.4 + 41i across c and 6.8 + 43i along c."]}, "run_times": {"this_property": ["r²SCAN single point with independent-particle optics (4 atoms, 726 k-points, 363-point k-mesh for the optics, 83 bands, k·p interpolation between the k-points): 37 s on 4 vCPUs (AMD EPYC)."]}}